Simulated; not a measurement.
{"formula": "Fe3Al4", "space_group": "C2/m", "property": "electric field gradients and quadrupole couplings", "method": {"name": "r²SCAN", "program": "dft", "known_error": "In our tests on 74 crystals, none a known magnet or with a U, 83 quadrupole couplings lay typically 10% from the measured ones, but small ones can be far off, and in four salts with nearly degenerate d orbitals Fe's Mössbauer splittings were mostly 1.6 to 3 times too large."}, "notes": ["The gradients are for atoms at rest. Vzz is the tensor's principal value of largest size. A coupling is the size of eQVzz/h, for the isotope's tabulated quadrupole moment Q (Stone, IAEA, INDC(NDS)-0833, 2021). A site's number counts its element's sites in the structure's order.", "The gradients are those of the magnetic state, whose order, uneven filling of the orbitals or slight distortion can give a site a gradient or an asymmetry that the structure's symmetry forbids. Where it makes a site's atoms differ, the largest is given. An NQR line leaves out the hyperfine field of that order, which would split it.", "The remaining notes are on the crystal's structure and ground state.", "r²SCAN can give a metal moments that are too large, or that the real one lacks, and can choose the wrong order."], "caution": "Some of these results are doubtful; see the notes after them.", "structure": {"cell": {"a": 10.154, "b": 7.55, "c": 7.694, "beta": 106.46}, "sites": [["Fe", "2a", 0, 0, 0], ["Fe", "4i", 0.218, 0, 0.6437], ["Fe", "4i", 0.4873, 0, 0.3011], ["Fe", "8j", 0.1311, 0.2031, 0.843], ["Al", "4i", 0.0449, 0, 0.3488], ["Al", "4i", 0.2625, 0, 0.0814], ["Al", "8j", 0.1119, 0.299, 0.1508], ["Al", "8j", 0.1458, 0.319, 0.5425]], "relaxed_in": "r²SCAN", "starting_structure": "a guess, made by putting other elements into another crystal's structure, and relaxing or resizing it with learned potentials"}, "values": {"sites": {"Fe1": {"Vzz_1e21_V_per_m2": -4.48, "asymmetry": 0.81}, "Fe2": {"Vzz_1e21_V_per_m2": -0.69, "asymmetry": 0.37}, "Fe3": {"Vzz_1e21_V_per_m2": -1.31, "asymmetry": 0.27}, "Fe4": {"Vzz_1e21_V_per_m2": 2.97, "asymmetry": 0.54}, "Al1": {"Vzz_1e21_V_per_m2": -3.77, "asymmetry": 0.07, "Vzz_axis": "towards a neighbouring Fe", "isotope": "27Al", "quadrupole_coupling_size_MHz": 13.4, "highest_NQR_line_MHz": 4.01}, "Al2": {"Vzz_1e21_V_per_m2": 4.56, "asymmetry": 0.37, "Vzz_axis": "at 88° to its shortest bond (to Fe)", "isotope": "27Al", "quadrupole_coupling_size_MHz": 16.2, "highest_NQR_line_MHz": 4.73}, "Al3": {"Vzz_1e21_V_per_m2": 4.49, "asymmetry": 0.1, "Vzz_axis": "at 79° to its shortest bond (to Fe)", "isotope": "27Al", "quadrupole_coupling_size_MHz": 15.9, "highest_NQR_line_MHz": 4.77}, "Al4": {"Vzz_1e21_V_per_m2": 3.8, "asymmetry": 0.29, "Vzz_axis": "at 81° to its shortest bond (to Fe)", "isotope": "27Al", "quadrupole_coupling_size_MHz": 13.5, "highest_NQR_line_MHz": 3.98}}}, "ground_state": {"method": "r²SCAN", "program": "dft", "energy_above_hull_meV_per_atom": 0, "magnetic_order": "antiferromagnetic", "kind_of_order_is_decided_in_this_method": false}, "notes_on_the_results": {"notes": ["By Löwdin's projections, Al2's p orbital along the axis of Vzz holds 0.63 electrons, and the two across it 0.89 each on average; Al3's p orbital along the axis of Vzz holds 0.60 electrons, and the two across it 0.89 each on average; Al4's p orbital along the axis of Vzz holds 0.64 electrons, and the two across it 0.86 each on average. These counts move charge from anions to cations, so they compare only between sites with like neighbours, and to about 0.03 electron. In our tests such counts followed large changes of a gradient, but not always those of about 10%.", "At Fe1, Fe2, Fe3 and Fe4, a coarser mesh of k-points may change the gradient by up to a quarter, or by 0.04 × 10²¹ V/m² where it is small.", "Where the asymmetry is near 1, Vzz's sign and axis say little.", "The remaining notes are on the crystal's structure and ground state.", "The magnetic order is undecided, since the lowest states are too close to rank with confidence."]}, "run_times": {"this_property": ["r²SCAN single point with electric field gradients, 2 runs (42 atoms, spin-polarised): 82 s (192 k-points) and 86 s (98 k-points) on 16 vCPUs.", "r²SCAN single point (42 atoms, 192 k-points, spin-polarised): 2.2 min on 16 vCPUs (AMD EPYC).", "Together these used 81 vCPU-minutes."]}}